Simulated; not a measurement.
{"kind": "a ferroelectric domain wall in a random alloy", "material": "Al₀.₉₅₄B₀.₀₄₆N", "phase": "wurtzite (P6₃mc), whose non-polar parent has flat hexagonal layers. That phase is assumed, and needn't be the stable one, nor switch in practice", "condition": "on its own relaxed lattice", "wall": "180° wall on (10-10), the zigzag inversion boundary IDB*", "method": "Plane-wave PAW DFT at 0 K, with no applied field and no zero-point energy, in the DFT code, whose builds are named with the runs below. The main method is r²SCAN+rVV10, on whose forces the structures were relaxed. The periodic cell has 216 sites and two walls, and is 24 Å long. It holds one random arrangement (number 1), with the guests spread evenly over the planes, and its lattice is the single domain's, relaxed in the host's shape. The wall's energy is the mean of four walls, from two cells in which the domains have changed places, so that the alloy's local preference for either domain cancels. One wall was then put at four places, 2.7 Å apart, which climbing elastic bands join, with the wall held flat, so that all the rows of atoms in one plane reverse together. A wall that moves row by row meets lower barriers. The learned potential PET-MAD proposed starts and steps. It relaxed 6 shaken copies of each single domain, 11 of each place of the wall and several starting paths for each band, and DFT tried the lowest. A copy of a single domain in which a row had reversed wasn't counted, though in a rich alloy one can be lower. The values in r²SCAN, PBEsol, LDA and HSE06 are single points on the main method's structures, stretched as each one's lattice of the pure host is, which tend to agree better than separate relaxations would. In a rich alloy the pure host's stretch leaves the other methods under stress. The DFT code's energies are on a shifted 2×2×1 k-mesh, at a cutoff of 540 eV (510 in HSE06). Its search for lower electronic states was on for each of those points, which were closed shells, without spin.", "numerical_checks": "One arrangement in a small cell is only a sample. Along one series of AlScN the wall's energy strayed from a smooth trend by up to about 20%. Barriers hold only for the cell that is named, since in AlN eight lone defects' effects on one changed by 100% of their mean size, on average, in a cell of twice the area.", "series": ["The 180° wall on (10-10), the zigzag inversion boundary IDB*, in AlN alloyed with B, in arrangement 1, changing the share of its Al that is replaced", "The 180° wall on (10-10), the zigzag inversion boundary IDB*, in AlN with about 4% of its Al replaced, in arrangement 1, changing the guests"], "lab_check": "No measured barrier or binding energy was found, nor any directly measured wall energy, so those are unchecked. The main method met five of six marks on walls' structure and gap, which were set beforehand. At GaN's (10-10) wall one domain's Ga layers lie 7.5 pm along c from the other's N layers, against a measured 8 ± 1 (7% less), and the wall expands by 4.7 pm, against 0 ± 4, which is the miss (1.7% of the planes' spacing; Labat et al., doi:10.1021/acsnano.5b03857). That plane is lower than (11-20), as is seen. The gap there is unchanged within 0.4%, where luminescence suggests a fall of 0.55% (arXiv:1607.04036). That met its mark only barely, so small changes of a gap shouldn't be trusted. In GaN with 31% Sc, the steps between facing columns are 2% larger for the metals, and 15% smaller for N, than those imaged in a film that its authors modelled at that share (arXiv:2312.08645).", "wall_energy_mJ_per_m2": {"r²SCAN+rVV10": 245, "r²SCAN": 232, "PBEsol": 242, "LDA": 256, "HSE06": 236}, "mean_barrier_of_the_three_steps_in_both_directions_mJ_per_m2": {"r²SCAN+rVV10": 532, "r²SCAN": 531, "PBEsol": 488, "LDA": 515, "HSE06": 526}, "agreement": "The methods agree on the sign of the wall's energy, and span 9% of the largest value. The methods agree on the sign of the mean barrier to one step of the wall, and span 8% of the largest value.", "frame": "The wall lies in the xy plane, with the domain A above it and B below, and a step moves it upwards, so that B grows. From the non-polar parent, A's cations are shifted against its anions towards +x, and B's towards −x, and at a 90° wall both towards +z as well. A row is a line of atoms along x.", "steps": [{"band": 1, "cations_in_the_rows_that_reverse": {"Al": 12}, "barrier_upwards_and_downwards_eV": {"r²SCAN+rVV10": [3.116, 3.12], "r²SCAN": [3.12, 3.124], "PBEsol": [2.869, 2.874], "LDA": [2.975, 2.98], "HSE06": [3.073, 3.078]}}, {"band": 2, "cations_in_the_rows_that_reverse": {"Al": 11, "B": 1}, "barrier_upwards_and_downwards_eV": {"r²SCAN+rVV10": [2.883, 2.905], "r²SCAN": [2.875, 2.905], "PBEsol": [2.678, 2.676], "LDA": [2.785, 2.778], "HSE06": [2.848, 2.867]}}, {"band": 3, "cations_in_the_rows_that_reverse": {"Al": 12}, "barrier_upwards_and_downwards_eV": {"r²SCAN+rVV10": [3.118, 3.049], "r²SCAN": [3.126, 3.049], "PBEsol": [2.857, 2.813], "LDA": [2.958, 2.918], "HSE06": [3.075, 3.007]}}], "in_r²SCAN+rVV10": {"lattice_Å": {"a": 3.08, "c": 4.937}, "shift_between_the_domains_as_a_share_of_the_pure_host's": 0.995, "wall's_area_in_the_cell_Å2": 91.2, "pure_host's_wall_energy_mJ_per_m2": 257, "bonds_and_charges": {"about": "An ion's neighbours are the counter-ions within 1.27 times the mean of its three shortest bonds.", "in_a_single_domain": {"Al": {"ions_by_number_of_neighbours": {"4": 103}, "shortest_mean_longest_bond_Å": [1.846, 1.886, 1.937], "least_and_most_Bader_charge": [2.49, 2.5]}, "N": {"least_and_most_Bader_charge": [-2.5, -2.41]}, "B": {"ions_by_number_of_neighbours": {"4": 5}, "shortest_mean_longest_bond_Å": [1.635, 1.664, 1.677], "least_and_most_Bader_charge": [2.19, 2.19]}}, "within_2.9_Å_of_the_walls": {"Al": {"ions_by_number_of_neighbours": {"4": 45}, "shortest_mean_longest_bond_Å": [1.827, 1.88, 1.945], "least_and_most_Bader_charge": [2.5, 2.51]}, "N": {"least_and_most_Bader_charge": [-2.51, -2.41]}, "B": {"ions_by_number_of_neighbours": {"4": 3}, "shortest_mean_longest_bond_Å": [1.631, 1.655, 1.682], "least_and_most_Bader_charge": [2.2, 2.21]}}}}, "gap_on_the_k-mesh,_which_misses_Γ,_in_a_single_domain_and_with_the_walls_eV": {"r²SCAN+rVV10": [5.63, 5.48], "HSE06": [6.39, 6.24]}, "structure_in_r²SCAN+rVV10": {"about": "The atoms within 2.9 Å of the plane where the domains were joined, in Å.", "cell": [[9.873, 0.0, 0.0], [0.0, 9.24, 0.0], [-0.094, 1.538, 24.057]], "atoms": ["Al -0.333 6.174 -1.788", "N 2.715 6.177 -1.767", "Al -0.324 -0.002 -1.782", "N 2.724 -0.006 -1.817", "Al -0.336 3.069 -1.783", "N 2.708 3.070 -1.777", "Al 4.586 6.195 -1.831", "N 7.646 6.174 -1.802", "Al 4.585 -0.040 -1.855", "N 7.651 -0.004 -1.802", "Al 4.585 3.084 -1.806", "N 7.655 3.071 -1.784", "Al 2.172 7.737 -0.883", "N 0.257 7.701 -0.894", "Al 2.179 1.500 -0.892", "N 0.263 1.538 -0.902", "Al 2.130 4.623 -0.927", "N 0.217 4.622 -0.928", "Al 7.054 7.704 -0.914", "N 5.148 7.705 -0.932", "Al 7.052 1.531 -0.927", "N 5.142 1.516 -0.978", "Al 7.086 4.625 -0.928", "N 5.171 4.639 -0.965", "Al 0.349 7.738 0.972", "N 2.288 7.878 1.032", "Al 0.354 1.503 0.965", "N 2.292 1.363 1.026", "Al 0.302 4.620 0.942", "N 2.221 4.620 0.945", "Al 5.170 7.720 0.937", "N 7.098 7.711 0.956", "Al 5.162 1.513 0.913", "N 7.088 1.527 0.943", "Al 5.239 4.627 0.923", "N 7.159 4.622 0.951", "B 2.827 9.241 1.798", "N -0.309 9.244 1.806", "Al 2.791 3.037 1.807", "N -0.262 3.061 1.799", "Al 2.790 6.202 1.810", "N -0.260 6.177 1.803", "Al 7.704 9.243 1.799", "N 4.459 9.241 1.797", "Al 7.717 3.057 1.805", "N 4.663 3.079 1.789", "Al 7.721 6.180 1.813", "N 4.661 6.159 1.806"]}, "run_times": ["r²SCAN+rVV10 relaxation of the unit cell, with starts or steps proposed by the learned potential PET-MAD, and its Berry phases (4 atoms): 26 s on 8 vCPUs (AMD EPYC).", "r²SCAN+rVV10 relaxations and elastic bands of a clean wall in the DFT code, with starts or steps proposed by the learned potential PET-MAD (36 atoms): 259 s on 8 vCPUs (AMD EPYC).", "r²SCAN+rVV10 single points, with a search for lower electronic states, 2 runs (36 to 216 atoms): 39 to 796 s each on 8 vCPUs (AMD EPYC).", "r²SCAN+rVV10 relaxations of the alloy's two single domains, in the DFT code, with starts or steps proposed by the learned potential PET-MAD (216 atoms): 274 s on 8 vCPUs (AMD EPYC).", "r²SCAN+rVV10 relaxations of the alloy with the wall at one place, in the DFT code, with starts or steps proposed by the learned potential PET-MAD, 5 runs (216 atoms): 129 to 154 s each on 8 vCPUs (AMD EPYC).", "r²SCAN+rVV10 elastic bands of one step of the wall, in the DFT code, with starts or steps proposed by the learned potential PET-MAD, 3 runs (216 atoms): 838 to 1,131 s each on 8 vCPUs (AMD EPYC).", "r²SCAN relaxation of the unit cell, with starts or steps proposed by the learned potential PET-MAD, and its Berry phases (4 atoms): 22 s on 8 vCPUs (AMD EPYC).", "r²SCAN single points, with a search for lower electronic states (216 atoms): 343 s on 8 vCPUs (AMD EPYC).", "PBEsol relaxation of the unit cell, with starts or steps proposed by the learned potential PET-MAD, and its Berry phases (4 atoms): 20 s on 8 vCPUs (AMD EPYC).", "PBEsol single points, with a search for lower electronic states (216 atoms): 367 s on 8 vCPUs (AMD EPYC).", "LDA relaxation of the unit cell, with starts or steps proposed by the learned potential PET-MAD, and its Berry phases (4 atoms): 17 s on 8 vCPUs (AMD EPYC).", "LDA single points, with a search for lower electronic states (216 atoms): 243 s on 8 vCPUs (AMD EPYC).", "HSE06 relaxation of the unit cell, with starts or steps proposed by the learned potential PET-MAD (4 atoms): 19 s on 8 vCPUs (AMD EPYC).", "HSE06 single points, with a search for lower electronic states (216 atoms): 105 s on one H200."]}